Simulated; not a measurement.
{"formula": "BaAuAl2", "space_group": "R-3m", "property": "relaxed structure and formation energy", "method": {"name": "r²SCAN", "program": "our DFT code", "known_error": "On alloys and other crystals with few anions or none in our tests, it missed measured formation enthalpies by 0.05 eV per atom and volumes by 1.5% on average. Its competing phases and elements may have used any of our builds. Put on one zero, their energies agreed within 0.13 meV per atom in nine of ten, but about one magnetic run in fifty ended in another state."}, "notes": ["A learned potential took the relaxation's first steps, and DFT finished it. No distortion of lower symmetry was looked for, except any that an order of spins or orbitals brings, so the crystal may be unstable against one.", "The values with spin–orbit coupling rest on a further run, with no atom moved and the spins started along c. All the others leave it out. In our tests on six compounds, our DFT code and VASP differed by 0.01 eV per atom on average in the coupling's effect on the formation energy.", "The hull is built from a list of measured and predicted phases of these elements, in the same method. Most of those were relaxed by a learned potential and then loosely by DFT, which in a few left the potential's cell as it was.", "In our tests the cohesive energies of 22 transition metals missed by 0.4 eV per atom on average, and a compound carries its elements' errors in proportion.", "The states at the Fermi level are averaged over about 0.1 eV.", "The formation energy is relative to bcc Ba, fcc Au and fcc Al."], "caution": "Some of these results are doubtful; see the notes after them.", "structure": {"cell": {"a": 4.407, "c": 18.645}, "sites": [["Ba", "3a", 0, 0, 0], ["Au", "3b", 0, 0, 0.5], ["Al", "6c", 0, 0, 0.1988]], "relaxed_in": "r²SCAN", "before_relaxation": {"source": "a calculated one from the Alexandria database", "space_group": "R-3m", "cell": {"a": 4.411, "c": 18.856}, "sites": [["Ba", "3a", 0, 0, 0], ["Au", "3b", 0, 0, 0.5], ["Al", "6c", 0, 0, 0.2026]]}}, "values": {"formation_energy_eV_per_atom": -0.521, "energy_above_hull_meV_per_atom": 53, "cohesive_energy_eV_per_atom": 3.68, "band_gap_eV": 0.0, "states_at_fermi_level_per_eV_per_atom": 0.43, "unenhanced_sommerfeld_coefficient_mJ_per_K2_per_mol_of_atoms": 1.01, "density_g_per_cm3": 6.17, "volume_Å3_per_atom": 26.14, "magnetic_order": "ferromagnetic", "kind_of_order_is_decided_in_this_method": true, "net_moment_μB_per_formula_unit": 0.83, "formation_energy_with_spin_orbit_eV_per_atom": -0.544, "band_gap_with_spin_orbit_eV": 0.0, "states_at_fermi_level_with_spin_orbit_per_eV_per_atom": 0.42, "dimensions_of_bonding": 3, "is_polar": false, "nearest_neighbours_Å": {"Au–Al": 2.61, "Ba–Al": 3.57}, "neighbours": {"Ba": "8 Al (6 at 3.57 and 2 at 3.71 Å), 6 Au at 4.02 Å and 6 Ba at 4.41 Å", "Au": "6 Al at 2.61 Å and 6 Ba at 4.02 Å", "Al": "3 Au at 2.61 Å, 3 Al at 2.81 Å and 4 Ba (3 at 3.57 and 1 at 3.71 Å)"}, "lowest_mixture_of_other_formulas": [{"formula": "BaAuAl3", "space_group": "I4mm", "share_of_atoms": 0.625, "formation_energy_eV_per_atom": -0.497, "structure_is_by_analogy": true}, {"formula": "BaAuAl", "space_group": "P2_13", "share_of_atoms": 0.375, "formation_energy_eV_per_atom": -0.702, "structure_is_from": "OQMD"}], "energy_above_that_mixture_meV_per_atom": 53}, "notes_on_the_results": {"notes": ["Another structure of this formula, one from Alexandria in space group Cmcm, lies 52 meV per atom below the crystal. That structure has a formation energy of −0.573 eV per atom and 25.4 Å³ per atom, and is listed with 8 atoms in its primitive cell. On its own mesh of k-points, that structure's gap is zero in r²SCAN.", "DFT often gives a metal weak moments that the real one lacks, so this one's may not be real."]}, "run_times": {"relaxation_and_ground_state": ["The learned potential PET-MAD, first guess at the structure, which DFT may not use (4 atoms): 13 s on 4 vCPUs (AMD EPYC).", "Our DFT code, r²SCAN single point, 8 runs: from 5 s (4 atoms, 392 k-points, spin-polarised, light settings) to 50 s (8 atoms, 160 k-points, spin-polarised, light settings) on 4 vCPUs, summing to 1.9 min.", "Our DFT code, r²SCAN single point (8 atoms, 196 k-points, spin-polarised, light settings): 8 s on 16 vCPUs (AMD EPYC).", "Our DFT code, r²SCAN relaxation (4 atoms, 392 k-points, spin-polarised, 6 steps): 27 s on 4 vCPUs (Intel Xeon).", "Our DFT code, r²SCAN relaxation, 2 runs (4 atoms, 2,646 k-points): 25 s (spin-polarised, 4 steps) and 35 s (6 steps) on 16 vCPUs (Intel Xeon).", "Our DFT code, r²SCAN single point with band energies (4 atoms, 2,646 k-points, bands at 213 k-points, spin-polarised): 38 s on 16 vCPUs (Intel Xeon).", "Our DFT code, r²SCAN single point with density of states (4 atoms, 1,372 k-points, spin-polarised): 16 s on 16 vCPUs (AMD EPYC).", "Our DFT code, r²SCAN+SOC single point with density of states (4 atoms, 1,372 k-points): 36 s on 16 vCPUs (Intel Xeon).", "Together these used 53 vCPU-minutes."]}}